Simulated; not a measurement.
{"formula": "LaTeI", "space_group": "Pmmn", "property": "spin–orbit splittings at the band edges", "method": {"name": "r²SCAN with spin–orbit coupling", "program": "dft", "known_error": "In our tests on 11 semiconductors with no atom heavier than tellurium, r²SCAN's split-off energies were typically 5% under the measured ones (in Carrier and Wei, arXiv:cond-mat/0403409), while its gaps are usually too narrow, and its spin splittings have had only one test against measurement (Sakano et al., arXiv:1205.3005)."}, "notes": ["The bands, and so the gap, were made self-consistent with spin–orbit coupling, with no atom moved.", "The crystal has an inversion, which with time reversal keeps every level twofold, so no band's spins are split.", "Coordinates of k are in the reciprocal axes of the conventional cell.", "The remaining notes are on the crystal's structure and ground state.", "The gap in r²SCAN+rVV10 is typically 20 to 30% too narrow, by our tests.", "With spin–orbit coupling a gap in r²SCAN+rVV10 is usually too narrow, so it needn't be nearer the real one than the gap without."], "caution": "The crystal's structure or ground state is in some doubt; see the notes after the results.", "structure": {"origin_choice": 2, "cell": {"a": 4.657, "b": 6.341, "c": 8.743}, "sites": [["La", "2a", 0.25, 0.25, 0.1511], ["Te", "2b", 0.25, 0.75, 0.105], ["I", "2b", 0.25, 0.75, 0.6001]], "relaxed_in": "r²SCAN+rVV10", "starting_structure": "a calculated one, made by putting other elements into a structure from the Materials Project or the Crystallography Open Database and relaxing it with the learned potential PET-OMat"}, "values": {"r²SCAN_gap_without_the_coupling_eV": 2.25, "r²SCAN_gap_with_the_coupling_eV": 2.03, "valence_top_at": "Γ", "conduction_bottom_at": "near k = (0.42, 0.08, 0)", "valence_spin_splitting_meV": 0, "valence_spin_splitting_coefficient_α_eV_Å": 0, "conduction_spin_splitting_meV": 0, "conduction_spin_splitting_coefficient_α_eV_Å": 0}, "ground_state": {"method": "r²SCAN+rVV10", "program": "dft", "energy_above_hull_meV_per_atom": 76, "magnetic_order": "none"}, "notes_on_the_results": {"notes": ["Without the coupling, neither edge is a threefold level that lies clear of the other bands, so no split-off energy is given.", "The remaining notes are on the crystal's structure and ground state.", "The crystal's relaxation moved far from the starting structure."]}, "run_times": {"this_property": ["r²SCAN single point, 2 runs (6 atoms): 7 s (36 k-points) and 11 s (144 k-points) on 4 vCPUs (Intel Xeon).", "r²SCAN single point with band energies, 3 runs (6 atoms, 36 k-points): from 9 s (bands at 10 k-points) to 15 s (bands at 79 k-points) on 4 vCPUs (Intel Xeon), summing to 36 s.", "r²SCAN+SOC single point with band energies (6 atoms, 36 k-points, with a search for the band edges over many further k-points): 15 s on 16 vCPUs (Intel Xeon).", "Together these used 7.6 vCPU-minutes."]}}